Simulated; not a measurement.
{"formula": "SiSF2", "space_group": "Pnna", "property": "phonon spectrum", "method": {"name": "harmonic phonons by finite displacements in r²SCAN+rVV10", "program": "Our DFT code for the forces and phonopy 4.13 for the interpolation, with our own scripts for the force constants and sums", "known_error": "In our tests of r²SCAN, 11 of 136 crystals with a measured structure had an imaginary mode, and in 7 crystals whose lowest mode was at 20i to 73i cm⁻¹, VASP's lay within 9 cm⁻¹ of it."}, "notes": ["The force constants are from frozen waves at 8 distinct wavevectors, on a superlattice that is at least 9 Å across.", "The LO–TO splitting is from Born charges and ε∞ found by perturbation theory in our DFT code with r²SCAN.", "The optical frequencies at Γ are without the shift of the longitudinal modes.", "The zone's boundary is listed only where a wave doubles the cell.", "The dispersion's lines are in the reciprocal axes of the conventional cell, and run from Γ up to the wave that doubles the primitive cell. A point with * is interpolated, which is least sure for the lowest branches, and can make a real mode imaginary. At ζ = 0 the longitudinal modes have their shift for that direction. On a superlattice under 10 Å across, a low mode with * can be off by half or more, as one was in our test of HfVGe.", "A negative frequency is an imaginary one.", "Wavevectors q are in the reciprocal axes of the conventional cell.", "The remaining notes are on the crystal's structure and ground state.", "The gap of a halide in r²SCAN+rVV10 is typically 25 to 35% too narrow, by our tests."], "caution": "Some of these results are doubtful; see the notes after them.", "structure": {"cell": {"a": 5.576, "b": 4.637, "c": 11.342}, "sites": [["Si", "4c", 0.25, 0, 0.151], ["S", "4d", 0.0044, 0.25, 0.25], ["F", "8e", 0.0916, 0.7005, 0.4297]], "relaxed_in": "r²SCAN+rVV10", "starting_structure": "a calculated one from the Alexandria database"}, "values": {"has_imaginary_modes": true, "most_imaginary_frequency_cm-1": -26, "most_imaginary_at": "Γ", "highest_frequency_cm-1": 975, "optical_frequencies_at_gamma_cm-1": [-26, -6, 30, 49, 50, 92, 115, 138, 140, 150, 156, 156, 185, 194, 206, 219, 224, 228, 235, 235, 255, 282, 295, 298, 302, 313, 315, 347, 350, 446, 449, 475, 489, 501, 501, 628, 630, 843, 891, 894, 898, 947, 954, 959, 969], "highest_longitudinal_frequency_at_gamma_cm-1": 975, "frequencies_at_zone_boundary_cm-1": {"q = (1/2, 1/2, 1/2)": [-26, -26, -17, -17, 64, 64, 88, 88, 114, 114, 121, 121, 137, 137, 160, 160, 201, 201, 207, 207, 234, 234, 238, 238, 296, 296, 317, 317, 330, 330, 339, 339, 465, 465, 467, 467, 579, 579, 589, 589, 866, 866, 874, 874, 965, 965, 965, 965], "q = (1/2, 1/2, 0)": [-23, -23, -23, -23, 75, 75, 75, 75, 119, 119, 119, 119, 149, 149, 149, 149, 205, 205, 205, 205, 235, 235, 235, 235, 306, 306, 306, 306, 336, 336, 336, 336, 466, 466, 466, 466, 584, 584, 584, 584, 870, 870, 870, 870, 965, 965, 965, 965], "q = (0, 0, 1/2)": [-20, -20, 13, 13, 35, 35, 37, 37, 104, 104, 142, 142, 145, 145, 183, 183, 191, 191, 219, 219, 234, 234, 248, 248, 287, 287, 311, 311, 312, 312, 349, 349, 447, 447, 490, 490, 501, 501, 629, 629, 892, 892, 898, 898, 949, 949, 965, 965], "q = (1/2, 0, 0)": [-13, -13, 20, 20, 44, 44, 58, 58, 115, 115, 124, 124, 155, 155, 182, 182, 194, 194, 224, 224, 232, 232, 247, 247, 285, 285, 308, 308, 308, 308, 339, 339, 441, 441, 479, 479, 502, 502, 649, 649, 858, 858, 880, 880, 956, 956, 973, 973], "q = (1/2, 0, 1/2)": [-11, -11, 24, 24, 47, 47, 51, 51, 114, 114, 127, 127, 155, 155, 182, 182, 192, 192, 227, 227, 230, 230, 247, 247, 290, 290, 295, 295, 317, 317, 338, 338, 441, 441, 479, 479, 502, 502, 647, 647, 859, 859, 880, 880, 957, 957, 972, 972], "q = (0, 1/2, 0)": [10, 10, 36, 36, 66, 66, 87, 87, 120, 120, 123, 123, 138, 138, 160, 160, 197, 197, 205, 205, 226, 226, 245, 245, 303, 303, 307, 307, 331, 331, 337, 337, 462, 462, 468, 468, 581, 581, 594, 594, 859, 859, 876, 876, 961, 961, 969, 969], "q = (0, 1/2, 1/2)": [13, 13, 34, 34, 60, 60, 96, 96, 117, 117, 124, 124, 130, 130, 167, 167, 194, 194, 206, 206, 227, 227, 245, 245, 296, 296, 317, 317, 327, 327, 338, 338, 462, 462, 468, 468, 584, 584, 591, 591, 859, 859, 876, 876, 961, 961, 969, 969]}, "dispersion_cm-1": {"(ζ, 0, 0)": {"ζ = 0": [-26, -6, 0, 0, 0, 30, 49, 50, 92, 115, 138, 140, 150, 156, 156, 185, 194, 206, 219, 228, 228, 235, 235, 255, 282, 295, 298, 307, 313, 315, 347, 350, 446, 449, 475, 489, 501, 501, 630, 656, 843, 891, 894, 899, 947, 954, 969, 975], "ζ = 1/4*": [-22, -17, 18, 20, 31, 38, 54, 54, 100, 118, 127, 132, 154, 154, 170, 185, 193, 199, 222, 226, 231, 233, 240, 253, 283, 290, 302, 307, 312, 313, 342, 345, 443, 445, 476, 484, 502, 502, 638, 654, 847, 876, 887, 888, 953, 955, 971, 975], "ζ = 1/2": [-13, -13, 20, 20, 44, 44, 58, 58, 115, 115, 124, 124, 155, 155, 182, 182, 194, 194, 224, 224, 232, 232, 247, 247, 285, 285, 308, 308, 308, 308, 339, 339, 441, 441, 479, 479, 502, 502, 649, 649, 858, 858, 880, 880, 956, 956, 973, 973]}, "(0, ζ, 0)": {"ζ = 0": [-26, -6, 0, 0, 0, 30, 49, 50, 92, 115, 138, 140, 150, 156, 156, 185, 194, 206, 221, 224, 228, 235, 235, 255, 295, 298, 302, 310, 313, 315, 347, 350, 446, 449, 475, 489, 501, 579, 628, 630, 843, 891, 894, 899, 954, 959, 965, 969], "ζ = 1/4*": [-18, 11, 22, 34, 47, 57, 57, 71, 106, 106, 131, 138, 149, 150, 156, 171, 196, 197, 217, 224, 228, 230, 236, 244, 297, 302, 307, 308, 321, 324, 343, 348, 451, 452, 471, 482, 537, 582, 615, 618, 848, 879, 881, 887, 956, 966, 966, 967], "ζ = 1/2": [10, 10, 36, 36, 66, 66, 87, 87, 120, 120, 123, 123, 138, 138, 160, 160, 197, 197, 205, 205, 226, 226, 245, 245, 303, 303, 307, 307, 331, 331, 337, 337, 462, 462, 468, 468, 581, 581, 594, 594, 859, 859, 876, 876, 961, 961, 969, 969]}, "(0, 0, ζ)": {"ζ = 0": [-26, -6, 0, 0, 0, 30, 49, 50, 92, 115, 138, 141, 150, 156, 156, 185, 194, 206, 219, 224, 228, 235, 235, 255, 282, 298, 302, 312, 313, 315, 347, 350, 446, 449, 489, 492, 501, 501, 628, 630, 891, 894, 896, 899, 947, 954, 959, 969], "ζ = 1/4*": [-25, -14, 9, 10, 19, 31, 45, 46, 96, 111, 141, 141, 147, 149, 169, 186, 193, 199, 219, 221, 231, 235, 241, 253, 283, 293, 306, 312, 312, 314, 347, 350, 446, 449, 489, 492, 501, 501, 628, 629, 892, 893, 897, 898, 947, 952, 962, 968], "ζ = 1/2": [-20, -20, 13, 13, 35, 35, 37, 37, 104, 104, 142, 142, 145, 145, 183, 183, 191, 191, 219, 219, 234, 234, 248, 248, 287, 287, 311, 311, 312, 312, 349, 349, 447, 447, 490, 490, 501, 501, 629, 629, 892, 892, 898, 898, 949, 949, 965, 965]}}, "density_of_states": {"bin_width_cm-1": 50, "percent_of_modes": [7, 6, 11, 9, 13, 4, 13, 0, 2, 6, 2, 2, 3, 0, 0, 0, 0, 8, 0, 8], "percent_imaginary": 3.6}, "mean_frequency_cm-1": null, "zero_point_energy_meV_per_atom": null, "vibrational_entropy_J_per_K_mol_atoms": null, "isochoric_heat_capacity_J_per_K_mol_atoms": null}, "ground_state": {"method": "r²SCAN+rVV10", "program": "our DFT code", "energy_above_hull_meV_per_atom": 44, "magnetic_order": "none"}, "notes_on_the_results": {"notes": ["There are imaginary modes at 6 of the 8 wavevectors that were calculated. The lowest calculated mode is 26i cm⁻¹ at Γ. It has 65% of its kinetic energy on F, 23% on S and 12% on Si. F moves furthest. So the crystal would distort at 0 K, unless zero-point motion prevents it. Heat can make such a structure stable, which harmonic phonons can't show.", "The sums over the modes don't count as values, since they need every mode to be real. With every imaginary mode, which is 3.6% of all, taken as a real one of the same size, the sums over the zone give a mean frequency of 360 cm⁻¹, a zero-point energy of 66.9 meV per atom, and at 298 K an entropy of 26.3 and a heat capacity of 18.9 J/(K·mol of atoms). The lowest gap in the spectrum runs from 255 to 282 cm⁻¹."]}, "run_times": {"this_property": ["Our DFT code, r²SCAN+rVV10 single point (16 atoms, 48 k-points): 15 s on 4 vCPUs (AMD EPYC).", "Our DFT code, r²SCAN+rVV10 single point, 58 runs: from 6 s (16 atoms, 48 k-points) to 17 s (32 atoms, 24 k-points) on 16 vCPUs, summing to 9.4 min.", "Our DFT code, r²SCAN DFPT permittivity and Born charges with their ground state (16 atoms, 40 k-points, further k-points of its own for the field's response): 13 s on 16 vCPUs (AMD EPYC).", "phonopy, phonon spectrum and thermal properties from given force constants (16 atoms): 3 s on 4 vCPUs (AMD EPYC).", "phonopy, phonon density of states from given force constants (16 atoms): 2 s on 4 vCPUs (AMD EPYC).", "phonopy, phonon dispersion from given force constants (16 atoms): 2 s on 4 vCPUs (AMD EPYC).", "Together these used 2.6 vCPU-hours."]}}